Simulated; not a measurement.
{"formula": "Li5Nb6O18", "space_group": "P1", "property": "orbital make-up of the electronic states", "method": {"name": "r²SCAN, with Löwdin's projections of the states", "program": "our DFT code", "known_error": "In our tests on 61 crystals, our DFT code and VASP agreed within 0.05 eV on a centre and 1 point on a share nine times in ten, but another choice of orbitals often changes a share by 10 to 60% of itself, and typically moves a centre by 0.1 eV, or by 0.3 for an early metal's d and 0.7 for a metal's p."}, "notes": ["Our DFT code projects the states on free atoms' orbitals, made orthogonal by Löwdin's method, and our own script averages over energy, so counts and shares are approximate.", "A shell's centre is the mean energy of the middle 80% of its filled states, over all its element's atoms, and its marks are the means around their 10% and 90% points. Its count includes its share of the bonds, so a formally empty shell has one too.", "What a shell has below the lowest energy that is counted, as in the 2s bands of N, O and F, is left out, so its count can be short.", "Energies are from the valence-band top, and states are counted down to −12 eV. A shell may have gaps between its marks, so its centre is a mean and needn't be a level. Weight in a distant band can pull a mark far out, and the centre too.", "The shares of the highest filled and the lowest empty state are means over any states that are degenerate with them. Those within 0.3 eV can differ, since a flatter band nearby can outweigh that state.", "The rest of the states lies in shells that aren't named, such as most elements' outer s, or in no orbital, as between the atoms. Most metals' empty p shells aren't projected on, so their neighbours' counts and shares take in part of that weight.", "The remaining notes are on the crystal's structure and ground state.", "Where the moments lie on non-metals, the gap in r²SCAN can be far narrower than a hybrid functional's.", "r²SCAN can choose the wrong magnetic order, or give one to a crystal that really has none."], "caution": "The crystal's structure or ground state is in some doubt; see the notes after the results.", "structure": {"cell": {"a": 7.54, "b": 8.903, "c": 11.066, "alpha": 105.77, "beta": 95.29, "gamma": 113.27}, "sites": [["Li", "1a", 0, 0, 0], ["Li", "1a", -0.0083, 0.9805, 0.5012], ["Li", "1a", 0.165, 0.3285, 0.8285], ["Li", "1a", 0.3346, 0.6608, 0.6684], ["Li", "1a", 0.3255, 0.6504, 0.1701], ["Li", "1a", 0.4936, 0.9862, 0.5029], ["Li", "1a", 0.5011, 0.9951, 0.0052], ["Li", "1a", 0.6607, 0.3214, 0.3256], ["Li", "1a", 0.8295, 0.6548, 0.6589], ["Li", "1a", 0.8264, 0.6566, 0.1745], ["Nb", "1a", 0.1073, 0.6465, 0.3871], ["Nb", "1a", 0.1172, 0.6694, 0.8808], ["Nb", "1a", 0.2725, 0.9775, 0.2134], ["Nb", "1a", 0.2851, 0.0013, 0.7208], ["Nb", "1a", 0.4215, 0.3141, 0.528], ["Nb", "1a", 0.4375, 0.3218, 0.0513], ["Nb", "1a", 0.6152, 0.6614, 0.8925], ["Nb", "1a", 0.6078, 0.6534, 0.3817], ["Nb", "1a", 0.7789, 0.9886, 0.7149], ["Nb", "1a", 0.7795, -0.0082, 0.226], ["Nb", "1a", 0.9311, 0.3354, 0.0312], ["Nb", "1a", 0.9383, 0.3232, 0.553], ["O", "1a", 0.005, 0.9058, 0.6738], ["O", "1a", -0.0008, 0.9056, 0.179], ["O", "1a", 0.0049, 0.5292, 0.1779], ["O", "1a", 0.0122, 0.5407, 0.6838], ["O", "1a", 0.2506, 0.4137, 0.5589], ["O", "1a", 0.2454, 0.4043, 0.0537], ["O", "1a", 0.2527, 0.7811, 0.5543], ["O", "1a", 0.2642, 0.7878, 0.0569], ["O", "1a", 0.2937, 0.8602, 0.3245], ["O", "1a", 0.2953, 0.1088, 0.0737], ["O", "1a", 0.2996, 0.1166, 0.5773], ["O", "1a", 0.3019, 0.8648, 0.8262], ["O", "1a", 0.3331, 0.2047, 0.8491], ["O", "1a", 0.3404, 0.5788, 0.8463], ["O", "1a", 0.3368, 0.5845, 0.3411], ["O", "1a", 0.3493, 0.2004, 0.3455], ["O", "1a", 0.5741, 0.0544, 0.7081], ["O", "1a", 0.5866, 0.0747, 0.2206], ["O", "1a", 0.5922, 0.4524, 0.2211], ["O", "1a", 0.6005, 0.4795, 0.7142], ["O", "1a", 0.6263, 0.5233, 0.4875], ["O", "1a", 0.6311, 0.5334, 0.9962], ["O", "1a", 0.6349, 0.771, 0.7397], ["O", "1a", 0.6278, 0.7747, 0.2382], ["O", "1a", 0.6594, 0.2348, 0.0099], ["O", "1a", 0.6651, 0.2415, 0.5184], ["O", "1a", 0.683, 0.8809, 0.0169], ["O", "1a", 0.6826, 0.8685, 0.5123], ["O", "1a", 0.9167, 0.7358, 0.38], ["O", "1a", 0.9242, 0.7488, 0.8915], ["O", "1a", 0.9231, 0.1165, 0.3948], ["O", "1a", 0.9237, 0.1208, 0.8855], ["O", "1a", 0.9444, 0.1736, 0.1359], ["O", "1a", 0.9493, 0.4394, 0.4108], ["O", "1a", 0.9632, 0.1934, 0.6586], ["O", "1a", 0.9752, 0.4499, 0.905]], "relaxed_in": "r²SCAN", "starting_structure": "a calculated one from the Materials Project"}, "values": {"filled_shells": {"Nb 4d": {"electrons_per_atom": 2.5, "centre_eV": -3.31, "lower_mark_eV": -4.6, "upper_mark_eV": -1.3}, "O 2p": {"electrons_per_atom": 4.9, "centre_eV": -1.92, "lower_mark_eV": -4.2, "upper_mark_eV": -0.4}}, "shares_within_0.3_eV_of_the_valence_band_top_percent": {"O 2p": 97, "Nb 4d": 1, "the rest": 2}, "shares_within_0.3_eV_of_the_conduction_band_bottom_percent": {"O 2p": 92, "Nb 4d": 6, "the rest": 3}, "shares_of_the_highest_filled_state_percent": {"O 2p": 97, "Nb 4d": 1, "the rest": 1}, "shares_of_the_lowest_empty_state_percent": {"O 2p": 91, "Nb 4d": 7, "the rest": 3}, "other_spins_edge_below_the_valence_band_top_eV": 0.01, "other_spins_edge_above_the_conduction_band_bottom_eV": 2.59, "top_and_bottom_have_opposite_spins": false}, "ground_state": {"method": "r²SCAN", "program": "our DFT code", "energy_above_hull_meV_per_atom": 54, "magnetic_order": "ferromagnetic", "kind_of_order_is_decided_in_this_method": false}, "notes_on_the_results": {"notes": ["The remaining notes are on the crystal's structure and ground state.", "The magnetic order is undecided, since the lowest states are too close to rank with confidence."]}, "run_times": {"this_property": ["Our DFT code, r²SCAN single point with density of states (58 atoms, 48 k-points, 432-point k-mesh for the density of states, spin-polarised): 24 min on 16 vCPUs (AMD EPYC)."]}}